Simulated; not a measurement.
{"formula": "Ce(HCO2)3", "space_group": "R3m", "property": "surface energy and band edges", "of": {"face": "(2 1 -3 1)", "terminations": ["H, with H at 0.08 Å and CO at 0.67 Å beneath it as cut", "O, with CO at 1.07 Å beneath it as cut"]}, "method": {"name": "r²SCAN+U (U = 1 eV on Ce) on a slab", "program": "dft"}, "notes": ["The cut isn't flat, but goes round some atoms.", "The cut breaks 9.8 Ce–O (2.49 to 2.61 Å) bonds per nm², for the two new faces together.", "The slab's two sides differ, so its energy and stress are their means, and any pair of numbers is in the order of the terminations.", "With a U, the d or f electrons at a face may have several states, and no other was sought.", "The slab is bare and stoichiometric. A learned potential (PET-OMat) chose its cut.", "The remaining notes are on the crystal's structure and ground state.", "In our tests on UO₂, CeO₂ and CeF₃, the gap in r²SCAN+U was about 1 to 3 eV too narrow (against the measured gaps in Chen and Kaltsoyannis, J. Phys. Chem. C 126, 11426, 2022; Lukens et al., Chemical Science, 2023; and Itoh et al., Journal of Luminescence, 2009).", "r²SCAN+U can choose the wrong magnetic order, or give one to a crystal that really has none."], "caution": "Some of these results are doubtful; see the notes after them.", "values": {"mean_surface_energy_J_per_m2": null, "ionisation_energy_eV": null, "electron_affinity_eV": null}, "structure": {"cell": {"a": 10.676, "c": 4.128}, "sites": [["Ce", "3a", 0, 0, 0], ["H", "9b", 0.1617, 0.8383, 0.461], ["C", "9b", 0.1804, 0.8196, 0.2085], ["O", "9b", 0.1345, 0.8655, 0.9859], ["O", "9b", 0.2482, 0.7518, 0.1637]], "relaxed_in": "r²SCAN+U (U = 1 eV on Ce)", "starting_structure": "a measured one from the Crystallography Open Database", "slab": {"atoms": 78, "thickness_A": 16.0, "surface_cell": {"a": 6.32, "b": 8.26, "gamma": 77.4}}}, "ground_state": {"method": "r²SCAN+U", "program": "dft", "energy_above_hull_meV_per_atom": 121, "magnetic_order": "ferromagnetic", "kind_of_order_is_decided_in_this_method": false}, "notes_on_the_results": {"notes": ["As cut, the slab has an electric field inside, from a polar cut or from charge that passes between its sides, and it wasn't relaxed. Another termination of this face needn't have one. Such a field tilts a slab's levels, and makes its energy depend on its thickness. So its figures are unreliable, and none is given as a value.", "The remaining notes are on the crystal's structure and ground state.", "The magnetic order is undecided, since the lowest states are too close to rank with confidence.", "The gap depends on the order: in r²SCAN+U and on the same k-points, another state, with opposed spins and no net moment, has a gap that is 0.07 eV wider."], "on_the_method": {"known_error": "None applies, since it gives no value."}}, "run_times": {"this_property": ["The learned potential PET-OMat, first guess at the structure, which DFT may not use (13 atoms): 10 s on 4 vCPUs (AMD EPYC).", "The learned potential PET-OMat, screening and relaxations of candidate slabs, 4 runs (at most 96 atoms): from 98 s (1 face) to 6.9 min (12 faces) on 16 vCPUs, summing to 15 min.", "r²SCAN+U relaxation in a fixed cell, 3 runs (spin-polarised): from 84 s (13 atoms, 100 k-points, 9 steps) to 5.4 min (26 atoms, 12 k-points, cell with vacuum, 12 steps) on 16 vCPUs (AMD EPYC), summing to 9.8 min.", "r²SCAN+U single point, 4 runs (spin-polarised): from 86 s (26 atoms, 6 k-points, cell with vacuum) to 2.7 min (13 atoms, 108 k-points) on 4 vCPUs (Intel Xeon), summing to 8.4 min.", "r²SCAN+U single point, 4 runs (spin-polarised, cell with vacuum): from 60 s (39 atoms, 20 k-points) to 29 min (78 atoms, 12 k-points) on 16 vCPUs, summing to 55 min.", "r²SCAN+U single point with band energies (39 atoms, 20 k-points, bands at 35 k-points, spin-polarised, cell with vacuum): 1.7 min on 16 vCPUs (AMD EPYC).", "r²SCAN+U single point with band energies (13 atoms, 54 k-points, bands at 1 k-point, spin-polarised): 49 s on 4 vCPUs (Intel Xeon).", "HSE06 single point with band energies (13 atoms, 54 k-points, bands at 2 k-points, spin-polarised): 42 s on 16 vCPUs (AMD EPYC).", "HSE06 single point (26 atoms, 6 k-points, spin-polarised, cell with vacuum): 7.8 min on 16 vCPUs (AMD EPYC).", "r²SCAN+U single point, with its SCF unconverged (117 atoms, 9 k-points, spin-polarised, cell with vacuum): 94 min on 16 vCPUs (Intel Xeon).", "r²SCAN+U single point, unfinished (117 atoms, 9 k-points, spin-polarised, cell with vacuum): 5.0 h on 32 vCPUs (Intel Xeon).", "Together these used 210 vCPU-hours.", "These runs were for 4 cuts of its faces together."]}}